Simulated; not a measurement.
{"property": "capture of carriers at a defect's level", "host": "α-Al₂O₃", "formula": "Al2O3", "space_group": "R-3c", "defect": "Hf on a site of Al next to a vacancy of Al", "symbol": "Hf_Al–v_Al", "level": "(-1/-2)", "series": ["Capture at the levels of Hf_Al–v_Al in α-Al₂O₃", "Capture at the (-1/-2) level of Hf_Al in α-Al₂O₃, alone and with a neighbouring defect", "Capture at the (-1/-2) level of v_Al in α-Al₂O₃, alone and with a neighbouring defect"], "method": "Every value is calculated by DFT, and not measured, in our plane-wave PAW DFT code. Each is under its method's name: the screened hybrid HSE06; DD-r²SCAN, which is r²SCAN with a share of 1/ε∞ = 0.322 of unscreened exact exchange; the middle-range hybrid HISS; or plain r²SCAN, whose gap is too narrow. The cell has 190 sites, on r²SCAN's lattice, with one mean-value k-point and smooth cutoffs centred on 510 eV (HSE06 and HISS) and 540 eV (DD-r²SCAN and r²SCAN). Each charge's start came from a search of many sites, shapes and spins in r²SCAN and HSE06, on an earlier build. HSE06 relaxed those starts. To find two states that a downhill path joins, one charge's structure is then given the other charge and relaxed. Each method relaxed both states at those spins, and followed each along the line through the minima, with closed shells kept unpolarised. Lower electronic states were searched for at both minima's structures, and not at the other points. The points take a looser SCF tolerance than the default, which moved a test's energy by under 0.2 meV. Where the carrier leaves its orbital on the defect, the difference of the two curves is extended as a straight line. Levels have Kumagai and Oba's correction (Phys. Rev. B 89, 195205), and count from that method's own band edges. The ions beyond the cell are added, as a second vibration that a point charge displaces, to the relaxation energies, Huang–Rhys factors, light, barriers and cross-sections. Cross-sections follow Alkauskas, Yan and Van de Walle (Phys. Rev. B 90, 075202), on each method's anharmonic curves. All take HSE06's electron–phonon coupling with the bands within 26 meV of the edge, uncorrected for the cell's charge, and a point charge's Sommerfeld factor at HSE06's harmonic mean mass. That analysis is by our own code. There is no spin–orbit coupling, dispersion term, vibrational entropy or narrowing of the gap by vibrations.", "lab_check": {"result": "This kind missed most of the marks that were set before it was compared with measurements. Only its levels passed. The figures are HSE06's, mostly for Si, Ge and GaN, and no gate oxide or silicon nitride was checked.", "levels": "Passed in HSE06 and DD-r²SCAN, and missed in the other two. 55 of 57 were found, and missed by 0.13 eV on average (10% of the gap), and by up to 0.67. DD-r²SCAN's missed by 0.13, HISS's by 0.18 and r²SCAN's by 0.28. Differences within a host missed by 0.14 eV, which is 90% of their mean size, though those over 0.2 eV had the right sign in 93% of pairs. The only three in oxides (Ga₂O₃ and ZnO) were all about 0.4 eV too shallow (34 to 71% of their depth). HSE06's gaps of GaN and AlN are 8% too narrow, and the other hybrids' 5 to 16% too wide. Oxides' gaps may be further off.", "relaxation_energies": "Missed. 20 were too large by 0.17 eV on average (53% of the measured mean), as an offset and not a factor, and the other hybrids' were larger still. In GaN about 0.07 eV of that comes from how the measured ones are defined. Changes within a host were good to 28%, and those over 0.1 eV had the right sign in 96% of pairs. Ten phonon energies were 37% too low, largely as they leave out the ions beyond the cell.", "light": "Missed. All 16 energies were too low, by 0.45 eV on average (17%; DD-r²SCAN's missed by 12% and HISS's by 11%) and by up to 1.3 in ZnO, though changes over 0.2 eV within a host all had the right sign. Ten widths in GaN were within 11% on average, but their order was unreliable.", "cross_sections": "Missed badly. 30 of 44 got a value. The 16 that release under three times their relaxation energy were off by a median factor of 10, and by up to 10⁵. The other 14 were off by a median factor of about 6,000, and by up to 10¹⁰ or more, nearly all too low, as were all 7 at attractive centres.", "barriers": "Missed. The cross-sections' own had a value for only 11, which missed by 0.02 eV on average, or as much as their size. Of the 16 classical barriers on the curves, 8 were under 0.1 eV, and the rest were 0.12 to 2.3 eV. So a high barrier or a small cross-section here doesn't show that the real capture is slow."}, "known_error": "A random sample, of 69 levels of 25 defects, was repeated in HSE06 in a cell about twice as large, at one k-point. In gaps over 2 eV the levels moved by 0.3% of the gap on average, the relaxation energies by 1.5% of their mean and the barriers by 5% of theirs. In narrower gaps those were 1.3%, 7% and 27%, the last mostly in a few cases. Cross-sections typically moved under twofold, but at worst by over 10⁵ (in Ge). By the later, fuller set of those repeats, about one in nine distances between the minima, and one in seven Huang–Rhys factors, moved by 10% or more. Searching 26 crossings in all coordinates changed their barriers by about 20% of their mean, and lowered 5 by over 0.1 eV. In a small cell, VASP's HSE06 repeated 172 sums of the two relaxation energies to 0.3% of their mean in the wider gaps, and to 0.5% in the narrower. In one more it ended in another electronic state, and was 55% higher. A barrier that rests on an extended curve is rough. Searching 61 defects again, with three times the random moves, found a lower state at 7 of their 183 stable charges (4%).", "definitions": "Q is the mass-weighted distance along the straight line from the higher charge's minimum (x = 0) to the lower's (x = 1). A charge's relaxation energy is its energy at the other's structure above its own minimum. Its phonon energy is from the cell's curvature along Q about that minimum, and its Huang–Rhys factor counts the phonons in its relaxation. A barrier on the curves is the least classical energy at which the two states meet, with the carrier at its band's edge. Tunnelling or a crossing off the line can make a real activation energy far lower, and a repulsive centre's field adds to it. Marcus's is (released − λ)²/4λ, for the mean relaxation energy λ, where the two are within twofold. A capture is inverted if it releases more than the final charge's relaxation energy. Light's energies are vertical ones, between the level and that band's edge. They're given where they lie in the gap and both charges keep the carrier on the defect, and don't show that it glows. A width is at half height, for a Gaussian. It takes one vibration along the line for all those in the cell, and so is narrower than they would give wherever soft and stiff ones both take part. A cross-section is for direct capture by many phonons alone, into one final structure, and is the coefficient over √(3kT/m), with the density-of-states mass. It leaves out capture through excited or hydrogen-like states, other vibrations, Auger capture and light, so a real one can be far larger. The carrier is taken to be in its band, though many oxides trap holes by themselves. A host's atom between the sites, with an empty site beside it, has sometimes just swung aside by about 1 Å, with its bonds whole. A small v is a vacancy.", "band_gap_eV": {"HSE06": 8.11, "DD-r²SCAN": 10.15, "HISS": 9.45, "r²SCAN": 7.15}, "level_above_valence_band_eV": {"HSE06": 1.59, "DD-r²SCAN": 2.68, "HISS": 2.13, "r²SCAN": 0.96}, "distance_between_the_minima_u½Å": {"HSE06": 1.49, "DD-r²SCAN": 1.6, "HISS": 1.6, "r²SCAN": 1.07}, "longest_move_of_an_atom_Å": {"HSE06": 0.16, "DD-r²SCAN": 0.19, "HISS": 0.19, "r²SCAN": 0.1}, "part_of_each_relaxation_energy_from_ions_beyond_the_cell_eV": 0.39, "states": [{"charge": -1, "net_spin_μB": 1, "structure_in_HSE06": "One Hf lies on a 6-fold site of Al, with 6 O at 1.89 to 2.24 Å. One Al lies between the sites, with 6 O at 1.88 to 1.94 Å. A 6-fold site of Al is empty, 2.53 Å from the Hf and 2.02 Å from the Al. A 6-fold site of Al is empty, 5.03 Å from the Hf and 1.83 Å from the Al. The two empty sites are 3.85 Å apart. Those two atoms are 3.57 Å apart.", "relaxation_is_a_rough_one_from_an_extended_curve_in": "HSE06 and r²SCAN", "relaxation_energy_eV": {"HSE06": 1.21, "DD-r²SCAN": 1.58, "HISS": 1.57, "r²SCAN": 0.63}, "phonon_energy_meV": {"HSE06": 60, "DD-r²SCAN": 63, "HISS": 63, "r²SCAN": 43}, "Huang_Rhys_factor": {"HSE06": 17.0, "DD-r²SCAN": 23.0, "HISS": 22.0, "r²SCAN": 9.0}}, {"charge": -2, "net_spin_μB": 0, "structure_in_HSE06": "One Hf lies on a 6-fold site of Al, with 6 O at 1.89 to 2.24 Å. One Al lies between the sites, with 6 O at 1.87 to 1.94 Å. A 6-fold site of Al is empty, 2.53 Å from the Hf and 2.02 Å from the Al. A 6-fold site of Al is empty, 5.03 Å from the Hf and 1.83 Å from the Al. The two empty sites are 3.85 Å apart. Those two atoms are 3.58 Å apart.", "relaxation_energy_eV": {"HSE06": 1.52, "DD-r²SCAN": 1.71, "HISS": 1.71, "r²SCAN": 0.99}, "phonon_energy_meV": {"HSE06": 67, "DD-r²SCAN": 68, "HISS": 68, "r²SCAN": 67}, "Huang_Rhys_factor": {"HSE06": 20.0, "DD-r²SCAN": 23.0, "HISS": 23.0, "r²SCAN": 13.0}}], "electron_capture": {"reaction": "Hf_Al–v_Al(-1) + e⁻ → Hf_Al–v_Al(-2)", "centre": "repulsive", "energy_released_eV": {"HSE06": 6.52, "DD-r²SCAN": 7.47, "HISS": 7.31, "r²SCAN": 6.19}, "barrier_on_the_curves_eV": {"HSE06": "over 2.5", "DD-r²SCAN": "over 2.5", "HISS": "over 2.5", "r²SCAN": "over 2.5"}, "Marcus's_barrier_eV": {"HSE06": "over 2.5", "DD-r²SCAN": "over 2.5", "HISS": "over 2.5", "r²SCAN": "over 2.5"}, "emitted_light_eV": {"HSE06": 5.0, "DD-r²SCAN": 5.76, "HISS": 5.6, "r²SCAN": 5.21}, "its_width_at_0_K_eV": {"HSE06": 0.81, "DD-r²SCAN": 0.84, "HISS": 0.84, "r²SCAN": 0.75}, "absorbed_light_that_frees_the_carrier_eV": {"DD-r²SCAN": 9.05, "HISS": 8.88}, "doubts_on_the_cross_section": "In HSE06 the capture releases over three times its relaxation energy, where one vibration gives far too little, and other routes usually take over.", "direct_multiphonon_cross_section_at_300_K_cm²": {"HSE06": "under 1e-24", "DD-r²SCAN": "under 1e-24", "HISS": "under 1e-24", "r²SCAN": "under 1e-24"}, "in_HSE06": {"coupling_eV_per_u½Å": 0.0051, "coupling_taken_at": "Hf_Al–v_Al(-1)", "Sommerfeld_factor_at_300_K": 0.011}}, "hole_capture": {"reaction": "Hf_Al–v_Al(-2) + h⁺ → Hf_Al–v_Al(-1)", "centre": "attractive", "energy_released_eV": {"HSE06": 1.59, "DD-r²SCAN": 2.68, "HISS": 2.13, "r²SCAN": 0.96}, "barrier_rests_on_an_extended_curve_in": "HSE06, DD-r²SCAN, HISS and r²SCAN", "barrier_on_the_curves_eV": {"HSE06": 0.04, "HISS": 0.07, "r²SCAN": 0.05}, "Marcus's_barrier_eV": {"HSE06": 0.01, "DD-r²SCAN": 0.16, "HISS": 0.04, "r²SCAN": 0.01}, "emitted_light_eV": {"DD-r²SCAN": 1.1, "HISS": 0.56}, "its_width_at_0_K_eV": {"DD-r²SCAN": 0.76}, "absorbed_light_that_frees_the_carrier_eV": {"HSE06": 3.12, "DD-r²SCAN": 4.39, "HISS": 3.85, "r²SCAN": 1.95}, "doubts_on_the_cross_section": "A value over 2.0e-14 cm² passes what s-wave scattering allows at 300 K, so it only shows that the capture is very fast.", "direct_multiphonon_cross_section_at_300_K_cm²": {"HSE06": 1.8e-13, "DD-r²SCAN": 6.1e-15, "HISS": 1.1e-13, "r²SCAN": 1e-13}, "its_range_among_the_hybrids_in_decades": 1.5, "in_HSE06": {"coupling_eV_per_u½Å": 0.044, "coupling_taken_at": "Hf_Al–v_Al(-1)", "Sommerfeld_factor_at_300_K": 31.0, "coefficient_at_300_K_cm³_per_s": 1.4e-06, "cross_section_cm²": {"150 K": 3.4e-13, "450 K": 1.3e-13}, "its_activation_energy_near_300_K_eV": -0.02}}, "agreement_between_methods": {"the_level_lies": {"in the gap's lower half": "HSE06, DD-r²SCAN, HISS and r²SCAN"}, "the_lower_barrier_on_the_curves_is": {"the hole's": "HSE06, DD-r²SCAN, HISS and r²SCAN"}, "the_electron's_capture_is": {"inverted": "HSE06, DD-r²SCAN, HISS and r²SCAN"}, "the_hole's_capture_is": {"inverted": "HSE06, DD-r²SCAN, HISS and r²SCAN"}, "range_of_λ_among_the_hybrids_as_percent_of_its_mean": 18}, "atoms_in_HSE06": {"orbital_that_takes_the_carrier": "By Löwdin's projections at x = 0.5 and one k-point, which can make like atoms differ, it has 66% on O15 (mostly p) and 10% on O18 (mostly p), and 4% on the half of the atoms that is furthest from the defect.", "bonds_and_near_distances_that_change_most_Å_from_-1_to_-2": ["O17–Al3 1.938 → 2.091", "Al2–O15 1.990 → 1.843", "O15–Al3 1.889 → 1.759", "Al4–O15 1.872 → 1.765", "Al2–O16 1.872 → 1.974", "Al4–O19 1.875 → 1.964", "O15–O4 4.034 → 3.981", "O2–O10 3.942 → 3.987", "O13–O10 2.636 → 2.674"], "shortest_distances_between_a_vacancy's_neighbours_Å": ["O–O 2.53 → 2.53 (2.53 in the perfect crystal)", "O–O 2.64 → 2.64 (2.53 in the perfect crystal)", "O–O 2.64 → 2.67 (2.53 in the perfect crystal)", "O–O 2.68 → 2.68 (2.53 in the perfect crystal)", "O–O 2.68 → 2.68 (2.53 in the perfect crystal)", "O–O 2.70 → 2.68 (2.53 in the perfect crystal)"], "columns": "atom | place at x = 0, in Å from the defect's middle | move to x = 1, in Å | moments at x = 0 and 1, in μB | Bader charges likewise", "nearest_atoms": ["Hf1 | 1.61 0.95 1.86 | 0.00 0.00 0.00 | 0.00 0.00 | 2.74 2.74", "Al1 | -0.55 -0.33 -0.68 | 0.00 0.00 0.00 | 0.00 0.00 | 2.59 2.58", "O1 | -1.47 -1.69 -1.59 | 0.01 0.00 0.01 | 0.01 0.00 | -1.72 -1.73", "O2 | -1.29 1.17 -1.63 | 0.01 0.02 0.03 | 0.01 0.00 | -1.71 -1.72", "O3 | 0.94 -0.53 2.83 | 0.00 0.00 0.00 | 0.00 0.00 | -1.52 -1.52", "O4 | 1.12 -0.43 -1.60 | 0.00 0.00 0.01 | 0.00 0.00 | -1.72 -1.72", "O5 | 0.34 1.05 0.26 | 0.01 0.00 0.01 | 0.00 0.00 | -1.63 -1.62", "O6 | 0.19 -1.78 0.35 | 0.01 0.00 0.01 | 0.00 0.00 | -1.72 -1.72", "O7 | -2.17 -0.19 0.36 | 0.00 0.00 0.00 | 0.00 0.00 | -1.72 -1.72", "O8 | 1.06 2.69 2.69 | 0.00 0.00 0.00 | 0.00 0.00 | -1.61 -1.61", "O9 | -1.19 1.03 2.74 | 0.00 0.00 0.00 | 0.00 0.00 | -1.70 -1.70", "O10 | 0.22 -1.63 -3.96 | 0.02 -0.02 0.01 | 0.01 0.00 | -1.70 -1.71", "O11 | 3.54 0.94 2.67 | 0.00 0.00 0.00 | 0.00 0.00 | -1.63 -1.63", "O12 | 2.63 -0.23 0.46 | 0.00 0.00 0.01 | 0.00 0.00 | -1.63 -1.63", "O13 | 0.22 1.00 -3.98 | 0.04 0.02 0.02 | 0.02 0.00 | -1.69 -1.71", "O14 | -1.33 -1.65 2.79 | 0.00 0.00 0.00 | 0.00 0.00 | -1.70 -1.70", "O15 | -2.13 -0.34 -3.99 | 0.05 0.04 0.04 | 0.74 0.00 | -1.04 -1.71", "Al2 | -0.46 -0.32 -5.07 | -0.08 0.00 0.11 | 0.01 0.00 | 2.59 2.59", "Al3 | -2.88 -1.70 -2.92 | 0.09 0.11 -0.08 | 0.01 0.00 | 2.59 2.59", "Al4 | -2.96 1.15 -4.74 | 0.04 -0.10 0.04 | 0.01 0.00 | 2.58 2.58", "O16 | 1.15 -0.19 -6.02 | -0.01 0.00 0.01 | 0.00 0.00 | -1.73 -1.72", "O17 | -3.64 -2.96 -1.66 | 0.00 0.01 0.00 | 0.00 0.00 | -1.73 -1.73", "O18 | -3.63 -0.20 -5.97 | -0.05 0.01 -0.08 | 0.09 0.00 | -1.66 -1.73", "O19 | -3.64 2.35 -6.01 | -0.01 -0.02 0.01 | 0.00 0.00 | -1.73 -1.73"]}, "curves_in_HSE06": {"columns": "x | Q in u½Å | the cell's energy in eV above its own minimum, of Hf_Al–v_Al(-1) | of Hf_Al–v_Al(-2). Brackets mark a point that the curve leaves out, as one charge's electrons are changing their state there or before it, and a dash one that wasn't obtained.", "points": ["-1.60 | -2.39 | 2.609 | 7.202", "-1.19 | -1.77 | 1.405 | 5.122", "-0.78 | -1.17 | 0.605 | 3.453", "-0.39 | -0.58 | 0.146 | 2.126", "0.00 | 0.00 | 0.000 | 1.127", "0.25 | 0.37 | 0.059 | 0.643", "0.50 | 0.75 | 0.229 | 0.290", "0.75 | 1.12 | 0.484 | 0.074", "1.00 | 1.49 | (0.696) | 0.000", "1.35 | 2.01 | (0.916) | 0.148", "1.69 | 2.53 | – | 0.611", "2.04 | 3.04 | – | 1.413", "2.39 | 3.57 | – | 2.617"]}, "host_crystal": {"primitive_cell_Å": ["-4.7596 0.0000 0.0000", "2.3798 -4.1219 0.0000", "-2.3798 1.3740 4.3321"], "supercell_matrix": [[-2, -3, -1], [0, 2, -1], [3, 0, -1]], "nearest_image_Å": 12.7, "means_over_directions_in_r²SCAN": {"optical_permittivity": 3.1, "static_permittivity": 10.1, "mean_longitudinal_optical_phonon_meV": 108}, "masses_of_one_band_and_valley_in_HSE06": {"electron": {"density_of_states": 0.38, "harmonic_mean": 0.38}, "hole": {"density_of_states": 2.1, "harmonic_mean": 0.9}}}, "run_times": ["HSE06 relaxation and search for lower electronic states in our DFT code, 3 runs (189 atoms): 18 to 32 s each on one H100.", "HSE06 in our DFT code: both charges' relaxations, the points of both curves, and the searches for lower electronic states (189 atoms): 187 s on one H100.", "HSE06 relaxation of the perfect supercell, and band edges in the primitive cell, in our DFT code (190 atoms): 22 s on one H200.", "HSE06 electron–phonon couplings with the band edges in our DFT code (189 atoms): 85 s on one H100.", "DD-r²SCAN in our DFT code: both charges' relaxations, the points of both curves, and the searches for lower electronic states (189 atoms): 219 s on one H100.", "DD-r²SCAN relaxation of the perfect supercell, and band edges in the primitive cell, in our DFT code (190 atoms): 14 s on one H200.", "HISS in our DFT code: both charges' relaxations, the points of both curves, and the searches for lower electronic states (189 atoms): 208 s on one H100.", "HISS relaxation of the perfect supercell, and band edges in the primitive cell, in our DFT code (190 atoms): 28 s on one H200.", "r²SCAN in our DFT code: both charges' relaxations, the points of both curves, and the searches for lower electronic states (189 atoms): 808 s on 32 vCPUs (AMD EPYC 9755).", "r²SCAN relaxation of the perfect supercell, and band edges in the primitive cell, in our DFT code (190 atoms): 12 s on 32 vCPUs (AMD EPYC)."]}